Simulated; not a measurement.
{"formula": "BAsO4", "space_group": "I-4", "property": "point defect", "of": {"defect": "As on B's site"}, "method": {"name": "HSE06 supercell at one k-point, with the atoms held where r²SCAN left them after a search in PBEsol, and corrected for its size", "program": "VASP 6.6.1, with our DFT code for the band gap and the permittivities, and pydefect 0.10.1 for the correction"}, "notes": ["Charges from +2 to 0 were calculated, in a supercell of 78 atoms whose images lie 10.0 Å apart. There, at one mean-value k-point, away from Γ, VASP relaxed ten defect structures with PBEsol, and then, with r²SCAN, the best at each charge that the defect held. A relaxation stops, often at its first step in the second functional, once it is predicted to gain under 4 meV more in the first or 8 meV in the second, and that gain is counted. One that runs out of steps may have up to 50 meV left. The size correction (after Kumagai and Oba) uses a static permittivity of 5.1 to 6.0 by axis.", "Only the nearest neighbours are listed, so longer bonds may be left out.", "The remaining notes are on the crystal's structure and ground state.", "The gap in r²SCAN is typically 20 to 30% too narrow, by our tests."], "caution": "Some of these results are doubtful; see the notes after them.", "structure": {"cell": {"a": 4.486, "c": 6.813}, "sites": [["B", "2a", 0, 0, 0], ["As", "2c", 0, 0.5, 0.25], ["O", "8g", 0.1579, 0.2246, 0.1175]], "relaxed_in": "r²SCAN", "starting_structure": "a measured one from the Crystallography Open Database"}, "values": {"host_band_gap_eV": 6.86, "stable_charges": [2, 0], "further_charges_may_be_stable": true, "transition_levels": [{"charges": "+2/0", "above_valence_band_eV": 3.03, "below_conduction_band_eV": 3.83}]}, "ground_state": {"method": "r²SCAN", "program": "our DFT code", "energy_above_hull_meV_per_atom": 0, "magnetic_order": "none"}, "notes_on_the_results": {"notes": ["VASP then ran HSE06 on three of the defect's structures and on the perfect cell, with the atoms held. Those are the states that were stable in r²SCAN or might become so, and the hybrid hasn't tested any other charge. The valence-band top is the perfect cell's highest level, moved by r²SCAN's step from its k-point to the true top, and the gap of 6.9 eV is HSE06's by our DFT code.", "As the Fermi level rises through the gap, the defect's charge goes from +2 to 0. (+2/0) lies 3.03 eV above the valence-band top and 3.83 eV below the conduction-band bottom. It takes more than one electron at once, but there the charge +1 lies 0.02 eV higher, so near that a negative U isn't shown. No negative state was found to be stable in the gap.", "Counting from the valence-band top, the study from r²SCAN's energies, in the same gap, has (+2/+1) at 2.97 eV; (+1/0) at 3.06 eV.", "At a charge of +2, it has 4 O at 1.69 Å, where B had 4 O at 1.47 Å. At a charge of 0, it has 4 O at 1.83 to 1.99 Å, where B had 4 O at 1.47 Å, and lies 0.5 Å off the site, and 2 O atoms have moved 0.8 Å away from the defect's site.", "No run was made at a negative charge, since the search stops where PBEsol shows no level of the defect's own for more electrons, so such a state isn't ruled out.", "HSE06 often makes so wide a gap too narrow, by a few tenths of an eV or, in the widest, by over 2 eV, so levels may lie further from one edge or both than is given, and one just inside the true gap may be missed.", "The remaining notes are on the crystal's structure and ground state.", "An estimate puts this formula's other structure higher. It rests on a stored DFT result in our DFT code's r²SCAN+rVV10, shifted by a fit to the scale of our DFT code's r²SCAN. Only the shift depends on a structure that a learned potential relaxed."], "on_the_method": {"known_error": "This sort of defect wasn't checked systematically, but donors' levels deeper than 0.1 eV were 0.3 eV from measured ones on average, and anion vacancies' 0.5 eV."}}, "run_times": {"this_property": ["Our DFT code, r²SCAN single point (6 atoms, 5×5×5 k-mesh): 4 s on 4 vCPUs (Intel Xeon 6975P-C).", "Our DFT code, HSE06 single point with band energies (6 atoms, 75 k-points, bands at 2 k-points): 12 s on 16 vCPUs (Intel Xeon).", "Our DFT code, r²SCAN single point with band energies (6 atoms, 7×7×7 k-mesh, bands at 4 k-points): 6 s on 4 vCPUs (Intel Xeon).", "Our DFT code, r²SCAN DFPT Γ-point phonons, permittivity and Born charges with their ground state (6 atoms, 5×5×5 k-mesh, further k-points of its own for the field's response): 17 s on 4 vCPUs (AMD EPYC).", "pydefect, finite-size charge corrections, 10 runs: 2 to 3 s each on 4 vCPUs, summing to 25 s.", "Its runs, timed or not, include those on the perfect crystal, and the semilocal search for the defect's structures."]}}